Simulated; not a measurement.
{"formula": "Sc4Pd3", "space_group": "R-3m", "property": "orbital make-up of the electronic states", "method": {"name": "r²SCAN, with Löwdin's projections of the states", "program": "our DFT code", "known_error": "In our tests on 61 crystals, our DFT code and VASP agreed within 0.05 eV on a centre and 1 point on a share nine times in ten, but another choice of orbitals often changes a share by 10 to 60% of itself, and typically moves a centre by 0.1 eV, or by 0.3 for an early metal's d and 0.7 for a metal's p."}, "notes": ["Our DFT code projects the states on free atoms' orbitals, made orthogonal by Löwdin's method, and our own script averages over energy, so counts and shares are approximate.", "A shell's centre is the mean energy of the middle 80% of its filled states, over all its element's atoms, and its marks are the means around their 10% and 90% points. Its count includes its share of the bonds, so a formally empty shell has one too.", "Energies are from the Fermi level, and states are counted down to −12 eV, or −17 for Sc 3d. A shell may have gaps between its marks, so its centre is a mean and needn't be a level. Weight in a distant band can pull a mark far out, and the centre too.", "Densities of states are of both spins, and are converged to about 5%, except beside narrow peaks and in dips. Those at the Fermi level are averaged over about 0.1 eV, so beside a steep edge they take in its tail.", "The rest of the states lies in shells that aren't named, such as most elements' outer s, or in no orbital, as between the atoms. Most metals' empty p shells aren't projected on, so their neighbours' counts and shares take in part of that weight.", "The d shell of Sc is wide enough to take in part of the neighbours' states, so its weight in the filled states and at the Fermi level can be too high."], "structure": {"cell": {"a": 4.615, "c": 22.46}, "sites": [["Sc", "6c", 0, 0, 0.127], ["Sc", "6c", 0, 0, 0.3779], ["Pd", "3a", 0, 0, 0], ["Pd", "6c", 0, 0, 0.2523]], "relaxed_in": "r²SCAN", "starting_structure": "a calculated one from the Alexandria database"}, "values": {"filled_shells": {"Sc 3d": {"electrons_per_atom": 1.7, "centre_eV": -2.11, "lower_mark_eV": -4.5, "upper_mark_eV": -0.3}, "Pd 4d": {"electrons_per_atom": 9.3, "centre_eV": -3.91, "lower_mark_eV": -4.7, "upper_mark_eV": -2.9}}, "states_at_the_fermi_level_per_eV_per_atom": 0.71, "mean_states_per_eV_per_atom_in_ranges_from_the_fermi_level": {"−1.5 to 0 eV": 0.5, "−0.3 to 0 eV": 0.61, "0 to 0.3 eV": 0.78, "0 to 1.5 eV": 1.29}, "shares_at_the_fermi_level_percent": {"Sc 3d": 63, "Pd 4d": 11, "the rest": 26}, "states_at_the_fermi_level_per_eV_per_atom_of_its_element": {"Sc 3d": 0.79, "Pd 4d": 0.19}}, "ground_state": {"method": "r²SCAN", "program": "our DFT code", "energy_above_hull_meV_per_atom": 63, "magnetic_order": "none"}, "notes_on_the_results": {"notes": ["Within 1.5 eV of the Fermi level the density of states, per eV and atom and averaged over about 0.1 eV, is highest (1.88) at +1.10 eV. Within 1.5 eV of the Fermi level it is lowest (0.32) at −1.05 eV."]}, "run_times": {"this_property": ["Our DFT code, r²SCAN single point with density of states (7 atoms, 9×9×9 k-mesh, 17×17×17 k-mesh for the density of states): 16 s on 16 vCPUs (AMD EPYC)."]}}